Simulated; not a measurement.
{"formula": "CsSr2YBr8", "space_group": "P2/m", "property": "spin–orbit splittings at the band edges", "method": {"name": "r²SCAN with spin–orbit coupling", "program": "dft", "known_error": "In our tests on 11 semiconductors with no atom heavier than tellurium, r²SCAN's split-off energies were typically 5% under the measured ones (in Carrier and Wei, arXiv:cond-mat/0403409), while its gaps are usually too narrow, and its spin splittings have had only one test against measurement (Sakano et al., arXiv:1205.3005)."}, "notes": ["The bands, and so the gap, were made self-consistent with spin–orbit coupling, with no atom moved.", "The crystal has an inversion, which with time reversal keeps every level twofold, so no band's spins are split.", "Coordinates of k are in the reciprocal axes of the conventional cell.", "The remaining notes are on the crystal's structure and ground state.", "The gap of a halide in r²SCAN+rVV10 is typically 25 to 35% too narrow, by our tests."], "caution": "Some of these results are doubtful; see the notes after them.", "structure": {"cell": {"a": 6.891, "b": 9.57, "c": 6.957, "beta": 89.98}, "sites": [["Cs", "1a", 0, 0, 0], ["Sr", "2l", 0.5, 0.2514, 0.5], ["Y", "1b", 0, 0.5, 0], ["Br", "2m", 0.2529, 0, 0.5832], ["Br", "2n", 0.2404, 0.5, 0.6624], ["Br", "4o", 0.2484, 0.298, 0.1456]], "relaxed_in": "r²SCAN+rVV10", "starting_structure": "a calculated one from the Alexandria database"}, "values": {"r²SCAN_gap_without_the_coupling_eV": 4.05, "r²SCAN_gap_with_the_coupling_eV": 4.0, "valence_top_at": "zone-boundary point k = (0, 0.5, 0)", "conduction_bottom_at": "zone-boundary point k = (0.5, 0, 0.5)", "valence_spin_splitting_meV": 0, "valence_spin_splitting_coefficient_α_eV_Å": 0, "conduction_spin_splitting_meV": 0, "conduction_spin_splitting_coefficient_α_eV_Å": 0}, "ground_state": {"method": "r²SCAN+rVV10", "program": "dft", "energy_above_hull_meV_per_atom": 97, "magnetic_order": "none"}, "notes_on_the_results": {"notes": ["Without the coupling, the conduction edge at the zone-boundary point k = (0, 0, 0.5) has three levels within 154 meV. With it, the second pair of levels there lies 39 meV higher than the first, and the third 177 meV higher. The closest fit to one threefold level has a split-off energy of 66 meV, with the reverse of the coupling's sign in p orbitals. That doesn't count as a value, since unrelated levels can fit an energy so far under their spread by chance.", "Without the coupling, the valence edge isn't a threefold level that lies clear of the other bands, so it gets no split-off energy."]}, "run_times": {"this_property": ["r²SCAN single point, 2 runs (12 atoms): 14 s (24 k-points) and 33 s (96 k-points) on 4 vCPUs (Intel Xeon).", "r²SCAN single point with band energies, 2 runs (12 atoms, 24 k-points): 11 s (bands at 65 k-points) and 17 s (bands at 38 k-points) on 16 vCPUs (Intel Xeon).", "r²SCAN+SOC single point with band energies (12 atoms, 24 k-points, with a search for the band edges over many further k-points): 33 s on 16 vCPUs (Intel Xeon).", "Together these used 19 vCPU-minutes."]}}